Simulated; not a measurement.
{"series": "The ions of MnFₙ, in the gas", "what_changes": "the number of F ligands, n", "about": "These values are gathered from the members' own records, and the series may have further members that aren't given here. A pair of members is compared in the methods that have both. The methods disagree on it if two put it in opposite orders, each by more than any stated margin, and it's otherwise too close to tell if one is within that margin. Signs are counted likewise. A percentage is null where the mean size is within the margin. Agreement between methods doesn't show that they're right.", "quantities": [{"quantity": "the vertical ionisation energy, in eV", "methods_and_checks": ["Single points in PySCF, in a triple-zeta basis with diffuse functions (quadruple zeta for CCSD(T)), on ωB97X-D3(BJ) structures, with a shared spin–orbit shift and, unless the value is vertical, zero-point energy. A member may never have been made. The check that follows covers only the members that are marked as within it. On 24 measured vertical ionisation energies of transition metals' compounds (d⁰ and d¹⁰ halides and oxides, metallocenes and two carbonyls), ωB97M-V is off by a mean of 0.22 eV (2.3%), which passes the limit of 5% that was set beforehand, as do its trends."], "members": [{"member": "MnF", "ωB97M-V": 8.04, "PBE0-D3(BJ)": 8.19, "r²SCAN-D4": 8.28, "B2GP-PLYP-D3(BJ)": 8.1, "CCSD(T)": 8.16}, {"member": "MnF2", "ωB97M-V": 11.6, "PBE0-D3(BJ)": 11.6, "r²SCAN-D4": 11.27, "B2GP-PLYP-D3(BJ)": 11.81, "CCSD(T)": 11.9}, {"member": "MnF3", "note": "CCSD(T) is unsure, since its triples move it by 0.90 eV for this value. The double hybrid lies 0.98 eV outside the other functionals' range for this value. Either side may be wrong, as where one determinant describes a species badly. Its own record has more doubts.", "ωB97M-V": 12.69, "PBE0-D3(BJ)": 12.44, "r²SCAN-D4": 11.75, "B2GP-PLYP-D3(BJ)": 13.66, "CCSD(T)": 12.67}, {"member": "MnF4", "note": "CCSD(T) is unsure, since its triples move it by 0.78 eV for this value. The double hybrid lies 1.07 eV outside the other functionals' range for this value. Either side may be wrong, as where one determinant describes a species badly. Its own record has more doubts.", "ωB97M-V": 13.0, "PBE0-D3(BJ)": 12.78, "r²SCAN-D4": 11.96, "B2GP-PLYP-D3(BJ)": 14.07, "CCSD(T)": 12.92}], "agreement": {"margin": 0.05, "all methods": {"on_each_member's_sign": {"agree": 4, "disagree": 0}, "on_each_pair's_order": {"agree": 6, "disagree": 0}}, "PBE0-D3(BJ) against ωB97M-V": {"on_each_member's_sign": {"agree": 4, "disagree": 0}, "on_each_pair's_order": {"agree": 6, "disagree": 0}, "mean_difference": -0.08, "mean_absolute_difference_as_percent_of_the_mean_size": 1.4, "mean_absolute_difference_in_changes_between_members_as_percent_of_their_mean_size": 8.9}, "r²SCAN-D4 against ωB97M-V": {"on_each_member's_sign": {"agree": 4, "disagree": 0}, "on_each_pair's_order": {"agree": 6, "disagree": 0}, "mean_difference": -0.517, "mean_absolute_difference_as_percent_of_the_mean_size": 5.6, "mean_absolute_difference_in_changes_between_members_as_percent_of_their_mean_size": 27.9}, "B2GP-PLYP-D3(BJ) against ωB97M-V": {"on_each_member's_sign": {"agree": 4, "disagree": 0}, "on_each_pair's_order": {"agree": 6, "disagree": 0}, "mean_difference": 0.578, "mean_absolute_difference_as_percent_of_the_mean_size": 5.1, "mean_absolute_difference_in_changes_between_members_as_percent_of_their_mean_size": 23.7}, "CCSD(T) against ωB97M-V": {"on_each_member's_sign": {"agree": 4, "disagree": 0}, "on_each_pair's_order": {"agree": 6, "disagree": 0}, "mean_difference": 0.08, "mean_absolute_difference_as_percent_of_the_mean_size": 1.1, "mean_absolute_difference_in_changes_between_members_as_percent_of_their_mean_size": 8.0}}}, {"quantity": "the adiabatic ionisation energy, in eV", "methods_and_checks": ["Single points in PySCF, in a triple-zeta basis with diffuse functions (quadruple zeta for CCSD(T)), on ωB97X-D3(BJ) structures, with a shared spin–orbit shift and, unless the value is vertical, zero-point energy. A member may never have been made. Each ion has the lowest form that any start reached. Other isomers weren't searched for, and may lie lower. The check that follows covers only the members that are marked as within it. On 23 measured adiabatic ionisation energies of transition metals' compounds (small oxides, carbonyls, Cp compounds and three monofluorides), ωB97M-V is off by a mean of 0.22 eV (2.9%), which passes the limit of 5% that was set beforehand, as do its trends."], "members": [{"member": "MnF", "ωB97M-V": 7.92, "PBE0-D3(BJ)": 8.06, "r²SCAN-D4": 8.13, "B2GP-PLYP-D3(BJ)": 8.0, "CCSD(T)": 8.05}, {"member": "MnF2", "ωB97M-V": 11.13, "PBE0-D3(BJ)": 11.07, "r²SCAN-D4": 10.67, "B2GP-PLYP-D3(BJ)": 11.32, "CCSD(T)": 11.34}, {"member": "MnF3", "note": "CCSD(T) is unsure, since its triples move it by 0.91 eV for this value.", "ωB97M-V": 11.92, "PBE0-D3(BJ)": 11.71, "r²SCAN-D4": 11.15, "B2GP-PLYP-D3(BJ)": 11.72, "CCSD(T)": 11.85}, {"member": "MnF4", "note": "CCSD(T) is unsure, since its triples move it by 1.02 eV for this value. In the reference determinant of B2GP-PLYP-D3(BJ), MnF4⁺ is a mixture of spins (⟨S²⟩ is 2.29, against 2.00 for a pure triplet), which makes B2GP-PLYP-D3(BJ) less sure.", "ωB97M-V": 12.2, "PBE0-D3(BJ)": 12.01, "r²SCAN-D4": 11.35, "B2GP-PLYP-D3(BJ)": 12.0, "CCSD(T)": 11.94}], "agreement": {"margin": 0.05, "all methods": {"on_each_member's_sign": {"agree": 4, "disagree": 0}, "on_each_pair's_order": {"agree": 6, "disagree": 0}}, "PBE0-D3(BJ) against ωB97M-V": {"on_each_member's_sign": {"agree": 4, "disagree": 0}, "on_each_pair's_order": {"agree": 6, "disagree": 0}, "mean_difference": -0.08, "mean_absolute_difference_as_percent_of_the_mean_size": 1.4, "mean_absolute_difference_in_changes_between_members_as_percent_of_their_mean_size": 8.7}, "r²SCAN-D4 against ωB97M-V": {"on_each_member's_sign": {"agree": 4, "disagree": 0}, "on_each_pair's_order": {"agree": 6, "disagree": 0}, "mean_difference": -0.467, "mean_absolute_difference_as_percent_of_the_mean_size": 5.3, "mean_absolute_difference_in_changes_between_members_as_percent_of_their_mean_size": 25.6}, "B2GP-PLYP-D3(BJ) against ωB97M-V": {"on_each_member's_sign": {"agree": 4, "disagree": 0}, "on_each_pair's_order": {"agree": 6, "disagree": 0}, "mean_difference": -0.0325, "mean_absolute_difference_as_percent_of_the_mean_size": 1.6, "mean_absolute_difference_in_changes_between_members_as_percent_of_their_mean_size": 10.6}, "CCSD(T) against ωB97M-V": {"on_each_member's_sign": {"agree": 4, "disagree": 0}, "on_each_pair's_order": {"agree": 6, "disagree": 0}, "mean_difference": 0.0025, "mean_absolute_difference_as_percent_of_the_mean_size": 1.6, "mean_absolute_difference_in_changes_between_members_as_percent_of_their_mean_size": 11.8}}}, {"quantity": "the adiabatic electron affinity, in eV", "methods_and_checks": ["Single points in PySCF, in a triple-zeta basis with diffuse functions (quadruple zeta for CCSD(T)), on ωB97X-D3(BJ) structures, with a shared spin–orbit shift and, unless the value is vertical, zero-point energy. A member may never have been made. Each ion has the lowest form that any start reached. Other isomers weren't searched for, and may lie lower. The check that follows covers only the members that are marked as within it. On 36 measured adiabatic electron affinities of transition metals' compounds (mostly oxides and carbonyls, with only two halides), ωB97M-V is off by a mean of 0.20 eV (9.8%), which passes the limit of 12% that was set beforehand, as do its trends."], "members": [{"member": "MnF", "ωB97M-V": 1.33, "PBE0-D3(BJ)": 1.03, "r²SCAN-D4": 0.94, "B2GP-PLYP-D3(BJ)": 1.17, "CCSD(T)": 1.22}, {"member": "MnF2", "note": "In the reference determinant of CCSD(T), MnF2⁻ is a mixture of spins (⟨S²⟩ is 6.52, against 6.00 for a pure quintet), which makes CCSD(T) and B2GP-PLYP-D3(BJ) less sure.", "ωB97M-V": 1.24, "PBE0-D3(BJ)": 0.97, "r²SCAN-D4": 0.99, "B2GP-PLYP-D3(BJ)": 0.94, "CCSD(T)": 1.0}, {"member": "MnF3", "ωB97M-V": 3.49, "PBE0-D3(BJ)": 3.31, "r²SCAN-D4": 2.87, "B2GP-PLYP-D3(BJ)": 3.69, "CCSD(T)": 3.61}, {"member": "MnF4", "note": "CCSD(T) is unsure, since its triples move it by 0.74 eV for this value.", "ωB97M-V": 5.22, "PBE0-D3(BJ)": 5.04, "r²SCAN-D4": 4.39, "B2GP-PLYP-D3(BJ)": 5.16, "CCSD(T)": 5.24}], "agreement": {"margin": 0.05, "all methods": {"on_each_member's_sign": {"agree": 4, "disagree": 0}, "on_each_pair's_order": {"agree": 5, "disagree": 0, "too_close_to_tell": 1}}, "PBE0-D3(BJ) against ωB97M-V": {"on_each_member's_sign": {"agree": 4, "disagree": 0}, "on_each_pair's_order": {"agree": 6, "disagree": 0}, "mean_difference": -0.232, "mean_absolute_difference_as_percent_of_the_mean_size": 8.2, "mean_absolute_difference_in_changes_between_members_as_percent_of_their_mean_size": 3.2}, "r²SCAN-D4 against ωB97M-V": {"on_each_member's_sign": {"agree": 4, "disagree": 0}, "on_each_pair's_order": {"agree": 5, "disagree": 0, "too_close_to_tell": 1}, "mean_difference": -0.523, "mean_absolute_difference_as_percent_of_the_mean_size": 18.5, "mean_absolute_difference_in_changes_between_members_as_percent_of_their_mean_size": 14.0}, "B2GP-PLYP-D3(BJ) against ωB97M-V": {"on_each_member's_sign": {"agree": 4, "disagree": 0}, "on_each_pair's_order": {"agree": 6, "disagree": 0}, "mean_difference": -0.08, "mean_absolute_difference_as_percent_of_the_mean_size": 6.4, "mean_absolute_difference_in_changes_between_members_as_percent_of_their_mean_size": 11.3}, "CCSD(T) against ωB97M-V": {"on_each_member's_sign": {"agree": 4, "disagree": 0}, "on_each_pair's_order": {"agree": 6, "disagree": 0}, "mean_difference": -0.0525, "mean_absolute_difference_as_percent_of_the_mean_size": 4.3, "mean_absolute_difference_in_changes_between_members_as_percent_of_their_mean_size": 8.6}}}, {"quantity": "the peak of the total cross section for ionisation by electrons, in Å²", "methods_and_checks": ["The binary-encounter-Bethe (BEB) model, on PySCF's Hartree–Fock orbitals with its threshold moved to DFT's ionisation energy, or on G₀W₀'s levels from ωB97X-D3(BJ). Both have core potentials beyond Ne. On 1 measured peak cross section of a transition metal's compound, BEB on Hartree–Fock's levels is off by 0.30 Å² (2.0%), but that is too few to judge."], "members": [{"member": "MnF", "BEB on Hartree–Fock's levels": 4.42, "BEB on G₀W₀'s levels": 5.14}, {"member": "MnF2", "BEB on Hartree–Fock's levels": 5.0, "BEB on G₀W₀'s levels": 6.07}, {"member": "MnF3", "BEB on Hartree–Fock's levels": 5.59, "BEB on G₀W₀'s levels": 6.94}, {"member": "MnF4", "BEB on Hartree–Fock's levels": 6.23, "BEB on G₀W₀'s levels": 7.93}], "agreement": {"BEB on G₀W₀'s levels against BEB on Hartree–Fock's levels": {"on_each_member's_sign": {"agree": 4, "disagree": 0}, "on_each_pair's_order": {"agree": 6, "disagree": 0}, "mean_difference": 1.21, "mean_absolute_difference_as_percent_of_the_mean_size": 22.8, "mean_absolute_difference_in_changes_between_members_as_percent_of_their_mean_size": 53.5}}}, {"quantity": "the mean static electronic polarisability, in Å³", "methods_and_checks": ["ωB97M-V without its VV10 term, in PySCF, with all electrons in x2c-TZVPPall and diffuse functions. The polarisability is the electronic part alone, from the dipole in small static fields. The check that follows covers only the members that are marked as within it. On 16 measured polarisabilities (of hydrides, halides, three metallocenes and OsO4), ωB97M-V is off by a mean of 0.31 Å³ (3.6%), which passes the limit of 6% that was set beforehand, as do its trends."], "members": [{"member": "MnF", "ωB97M-V": 6.97}, {"member": "MnF2", "ωB97M-V": 3.69}, {"member": "MnF3", "ωB97M-V": 4.29}, {"member": "MnF4", "ωB97M-V": 5.17}]}]}